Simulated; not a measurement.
{"material": "amorphous SiO₂/largely crystalline HfO₂ with an oxide layer of 75% Tm and 25% C", "family": "dipole layers between amorphous silica and largely crystalline hafnia", "design": {"dopant": "Tm", "codopant": "C", "share": 25}, "added_cations_1e14_per_cm2": {"C": 1.81, "Tm": 5.44}, "method": "Learned potentials made this structure. NEP89 quenched the two films, and PET-MAD relaxed them, and then, with every mass set to 25 u, melted the middle of the stack at 5000 K, held it at 3200 K for 4.5 ps, cooled it to 1400 K in 9 ps and then to 100 K, and relaxed it. r²SCAN in our DFT code at 500 eV (PAW, Γ point, dipole correction) then relaxed it for up to 12 steps, towards 0.12 eV/Å. Atoms tagged 0 stayed where the potentials put them, and those tagged 2 moved as one body. The undoped stacks' and crystalline oxides' values were calculated beforehand in our DFT code, with the same PAW files. A threshold shift is the vacuum step of a blank, which is the same stack with a layer of HfO₂, less this stack's. The learned potential is poor for open 4f shells, so it melted Lu in place of Tm, and only the DFT relaxation tells the two apart. There Tm is trivalent, with its 4f electrons held in the core, so their levels are left out of the gap. In trials with C alone, no chain of bonds joined the silica to the hafnia in 12 of 16 cells. The shift of such a cell is that of two separate faces with the oxide between them, and not of a bonded gate stack. About half of the carbon was free CO₂.", "check_against_measurements": "This method missed its check: for six elements, differences between mean shifts were 0.32 V off, where 0.25 was allowed and predicting no change gives 0.44. That supports a large change's direction, and not its size. The other quantities are unchecked. No measured shift was compared for C. No measured shift was compared for Tm.", "limits": "There is no silicon channel, gate metal or fixed charge, and the layer was put at the interface by hand. The potentials have no explicit long-range electrostatics. PET-MAD's energies favour large dipoles more than r²SCAN's do, so it probably exaggerates differences between layers. The slab's free faces can set its gap. The melt's height is fixed by an assumed volume for each oxide, which the added thickness mostly repeats.", "note": "This is one small glass. Its step scatters from glass to glass by 0.6 to 1.2 V, depending on the layer, so only the mean of many is a prediction. A state's shares are as our DFT code divides it among the atoms, and another division would give other shares.", "caution": "Some of these results are doubtful; see the notes after them.", "zero_of_the_shifts": "The blank only adds HfO₂ to HfO₂, which should shift nothing, yet its vacuum step lies 0.26 ± 0.05 V from that of the stack with no layer, for an unknown cause. So the zero of these shifts is unsure by about that much, and those from the blank were mostly more negative than the measured ones.", "threshold_shift_of_all_cells_V": {"mean": -0.318, "standard_error": 0.092, "cells": 124, "mean_from_the_stack_with_no_layer": -0.047}, "r2SCAN": {"vacuum_step_hafnia_less_silica_eV": -1.43, "slab_gap_eV": 4.254, "highest_filled_state_shares": {"Si": 0.03, "O": 0.95, "Hf": 0.01, "Tm": 0.01, "C": 0.0}, "lowest_empty_state_shares": {"Si": 0.01, "O": 0.42, "Hf": 0.49, "Tm": 0.04, "C": 0.05}, "threshold_shift_V": -0.972, "largest_force_left_eV_per_angstrom": 0.1, "dopants": {"C": {"effective_coordination_number": 2.93, "oxygen_bond_angstrom": 1.278, "share_of_its_oxygens_on_Si": 0.17, "share_of_its_oxygens_on_Hf": 0.33}, "Tm": {"effective_coordination_number": 5.81, "oxygen_bond_angstrom": 2.247, "share_of_its_oxygens_on_Si": 0.35, "share_of_its_oxygens_on_Hf": 0.69}}, "Si_O_Si_bridges": 43, "oxygens_on_one_Si": 10, "O_O_bonds": 0}, "structure_from_the_learned_potentials": {"cell_angstrom": [10.5, 10.5, 29.0], "elements": "Si O O O O O Si Si Si O O Si O O O O Si O Si O O Si Si O O O Si O O Si O O Si Si O Si O Si O O Si Si Si O O O O O Si O O O O O O O O O Si O O O Si O Si O Si O O O Si O Hf Hf Hf O O O O O O O O O O O O Hf Hf Hf O O Hf Hf Hf O Hf Hf O Hf Hf O O O O O Hf O O O Hf Hf O Hf O O O Hf O Hf O O O O O O O O Hf O O O O O O Hf Hf Hf O Hf O O O O Tm C O O O Tm O Tm O O O Tm C O O O Tm Tm O O O", "tags": "111000101110100101011000000101000111100011001001010100101011011010010101222211222112211111121122212121211122111121112212211112222212212122211122111111111111111111111", "positions_angstrom": [[8.555, 5.476, 11.381], [8.927, 5.336, 9.794], [3.822, 0.552, 8.837], [1.648, 9.165, 5.492], [3.771, 7.743, 5.115], [7.476, 1.032, 5.756], [1.137, 1.195, 13.762], [8.667, 5.42, 8.169], [5.584, 4.58, 12.269], [0.121, 2.451, 17.874], [1.772, 4.335, 11.852], [5.131, 8.196, 5.902], [10.454, 8.66, 11.611], [7.151, 5.95, 8.049], [3.136, 3.356, 7.058], [2.245, 8.796, 15.4], [9.757, 3.975, 6.146], [8.64, 6.951, 12.024], [4.71, 3.02, 7.03], [3.309, 2.411, 10.725], [2.17, 4.251, 9.285], [0.182, 9.459, 6.109], [2.316, 7.725, 5.811], [6.136, 0.165, 7.778], [9.752, 8.157, 5.771], [8.655, 4.036, 7.335], [6.038, 0.501, 6.218], [2.316, 9.582, 10.71], [9.465, 2.635, 5.341], [2.883, 3.993, 10.743], [4.958, 1.707, 6.092], [1.26, 6.576, 5.392], [10.224, 6.617, 5.956], [3.65, 8.615, 10.834], [0.447, 0.638, 15.15], [4.394, 1.837, 9.686], [5.088, 5.762, 13.387], [5.891, 5.716, 7.06], [1.317, 1.88, 8.359], [0.708, 3.971, 6.863], [5.3, 10.36, 9.14], [0.555, 4.223, 12.918], [0.189, 0.71, 8.518], [9.818, 6.382, 7.528], [8.461, 9.337, 13.312], [0.458, 9.828, 7.684], [9.933, 0.17, 5.393], [4.338, 4.632, 11.191], [9.016, 1.282, 6.109], [0.602, 2.733, 13.626], [6.062, 6.858, 5.886], [0.023, 0.296, 10.039], [9.345, 1.273, 7.73], [4.539, 5.926, 7.952], [5.07, 9.079, 10.072], [2.402, 7.455, 7.421], [3.376, 7.367, 9.796], [9.585, 5.311, 5.218], [0.811, 9.947, 11.183], [4.762, 5.957, 17.612], [4.741, 8.423, 7.472], [3.902, 8.398, 12.379], [7.555, 10.247, 14.284], [5.104, 2.772, 8.574], [9.468, 8.141, 12.814], [5.697, 9.625, 5.395], [1.774, 3.389, 7.929], [9.597, 4.489, 12.213], [5.662, 4.224, 6.46], [4.275, 10.468, 15.893], [3.788, 7.325, 8.228], [5.67, 1.027, 10.317], [4.337, 4.477, 23.445], [7.837, 9.73, 23.464], [6.087, 1.813, 22.349], [7.837, 0.698, 22.071], [2.504, 1.98, 20.239], [7.402, 1.304, 13.808], [6.088, 8.435, 23.833], [4.338, 3.224, 21.861], [7.84, 8.479, 21.878], [9.574, 7.508, 20.134], [7.861, 7.102, 18.161], [6.085, 5.624, 23.878], [6.084, 0.378, 23.885], [0.928, 7.446, 18.18], [6.128, 1.777, 20.299], [9.753, 6.144, 18.497], [4.24, 8.615, 19.816], [2.464, 5.93, 18.572], [7.789, 1.582, 18.043], [4.337, 0.697, 22.063], [7.32, 3.052, 14.908], [0.856, 2.981, 19.658], [4.336, 9.731, 23.46], [0.836, 0.698, 22.064], [0.837, 4.478, 23.451], [6.812, 5.368, 17.848], [4.339, 8.476, 21.877], [7.75, 2.792, 19.628], [7.835, 4.477, 23.449], [2.95, 7.02, 20.205], [2.587, 0.381, 23.881], [5.858, 3.245, 13.141], [5.95, 9.544, 18.932], [0.764, 4.984, 19.322], [2.588, 7.067, 22.358], [9.583, 3.185, 23.824], [9.608, 2.149, 20.258], [3.374, 6.481, 14.57], [4.384, 2.718, 19.733], [0.634, 9.087, 19.312], [9.59, 8.437, 23.834], [7.677, 8.507, 19.659], [8.458, 4.574, 18.85], [2.548, 9.622, 19.662], [7.837, 5.952, 22.066], [9.586, 1.816, 22.353], [3.203, 4.092, 18.858], [9.588, 7.068, 22.359], [2.589, 5.626, 23.879], [5.722, 2.23, 15.735], [5.984, 3.952, 18.989], [9.162, 9.816, 18.887], [3.722, 7.848, 17.792], [2.588, 3.185, 23.816], [0.832, 3.225, 21.867], [9.588, 0.38, 23.885], [2.587, 1.814, 22.347], [7.836, 3.225, 21.864], [2.254, 2.322, 16.25], [9.587, 5.625, 23.879], [0.838, 5.95, 22.065], [6.035, 7.355, 20.247], [0.837, 8.476, 21.877], [9.478, 0.854, 17.071], [0.837, 9.732, 23.46], [6.088, 7.068, 22.357], [6.086, 3.183, 23.818], [2.252, 0.182, 16.154], [4.417, 1.75, 18.044], [2.743, 0.971, 13.998], [4.338, 5.95, 22.06], [2.587, 8.438, 23.831], [1.094, 6.88, 15.424], [4.634, 7.188, 17.153], [0.812, 10.296, 17.626], [0.734, 0.455, 12.429], [0.807, 5.078, 14.235], [5.931, 0.483, 17.261], [2.199, 5.197, 16.711], [3.812, 3.512, 16.71], [3.908, 4.324, 14.645], [6.994, 5.013, 11.61], [10.073, 5.65, 16.643], [4.171, 8.561, 14.447], [4.083, 5.49, 14.227], [5.98, 9.806, 14.111], [7.984, 10.337, 15.901], [10.25, 7.639, 14.087], [4.95, 1.241, 13.989], [0.496, 3.698, 16.007], [6.933, 4.677, 16.067], [9.038, 2.58, 15.768], [5.335, 7.629, 16.238]]}, "structure_after_r2SCAN": {"cell_angstrom": [10.5, 10.5, 29.0], "elements": "Si O O O O O Si Si Si O O Si O O O O Si O Si O O Si Si O O O Si O O Si O O Si Si O Si O Si O O Si Si Si O O O O O Si O O O O O O O O O Si O O O Si O Si O Si O O O Si O Hf Hf Hf O O O O O O O O O O O O Hf Hf Hf O O Hf Hf Hf O Hf Hf O Hf Hf O O O O O Hf O O O Hf Hf O Hf O O O Hf O Hf O O O O O O O O Hf O O O O O O Hf Hf Hf O Hf O O O O Tm C O O O Tm O Tm O O O Tm C O O O Tm Tm O O O", "tags": "111000101110100101011000000101000111100011001001010100101011011010010101222211222112211111121122212121211122111121112212211112222212212122211122111111111111111111111", "positions_angstrom": [[8.59, 5.407, 11.309], [9.006, 5.289, 9.75], [3.81, 0.559, 8.79], [1.648, 9.165, 5.492], [3.771, 7.743, 5.115], [7.476, 1.032, 5.756], [1.229, 1.14, 13.606], [8.667, 5.42, 8.169], [5.61, 4.587, 12.084], [0.224, 2.38, 17.576], [1.774, 4.428, 11.717], [5.131, 8.196, 5.902], [10.53, 8.512, 11.397], [7.151, 5.95, 8.049], [3.136, 3.356, 7.058], [2.336, 8.804, 15.241], [9.757, 3.975, 6.146], [8.721, 6.849, 11.985], [4.71, 3.02, 7.03], [3.272, 2.447, 10.674], [2.166, 4.309, 9.217], [0.182, 9.459, 6.109], [2.316, 7.725, 5.811], [6.136, 0.165, 7.778], [9.752, 8.157, 5.771], [8.655, 4.036, 7.335], [6.038, 0.501, 6.218], [2.342, 9.609, 10.607], [9.465, 2.635, 5.341], [2.894, 4.047, 10.647], [4.958, 1.707, 6.092], [1.26, 6.576, 5.392], [10.224, 6.617, 5.956], [3.645, 8.617, 10.772], [0.557, 0.659, 15.025], [4.357, 1.836, 9.658], [5.136, 5.759, 13.211], [5.891, 5.716, 7.06], [1.317, 1.88, 8.359], [0.708, 3.971, 6.863], [5.279, 10.36, 9.118], [0.57, 4.186, 12.76], [0.189, 0.71, 8.518], [9.818, 6.382, 7.528], [8.536, 9.31, 13.004], [0.458, 9.828, 7.684], [9.933, 0.17, 5.393], [4.36, 4.668, 11.024], [9.016, 1.282, 6.109], [0.736, 2.687, 13.416], [6.062, 6.858, 5.886], [0.004, 0.296, 10.032], [9.345, 1.273, 7.73], [4.539, 5.926, 7.952], [5.072, 9.058, 10.014], [2.402, 7.455, 7.421], [3.365, 7.343, 9.788], [9.585, 5.311, 5.218], [0.822, 9.873, 11.091], [4.846, 5.807, 17.315], [4.741, 8.423, 7.472], [3.902, 8.423, 12.306], [7.647, 10.226, 13.976], [5.104, 2.772, 8.574], [9.557, 8.091, 12.649], [5.697, 9.625, 5.395], [1.774, 3.389, 7.929], [9.562, 4.34, 12.125], [5.662, 4.224, 6.46], [4.402, 10.394, 15.641], [3.788, 7.325, 8.228], [5.597, 1.011, 10.34], [4.459, 4.396, 23.102], [7.959, 9.649, 23.12], [6.209, 1.732, 22.005], [7.959, 0.617, 21.728], [2.622, 1.869, 19.907], [7.502, 1.273, 13.472], [6.211, 8.354, 23.489], [4.46, 3.143, 21.517], [7.963, 8.398, 21.534], [9.704, 7.444, 19.822], [7.978, 7.016, 17.849], [6.207, 5.544, 23.534], [6.206, 0.298, 23.541], [1.036, 7.368, 17.847], [6.251, 1.701, 19.963], [9.852, 6.055, 18.215], [4.37, 8.528, 19.478], [2.56, 5.825, 18.284], [7.915, 1.505, 17.728], [4.459, 0.616, 21.72], [7.448, 3.005, 14.585], [0.994, 2.902, 19.338], [4.459, 9.651, 23.117], [0.959, 0.617, 21.72], [0.959, 4.398, 23.107], [6.928, 5.287, 17.504], [4.462, 8.396, 21.533], [7.873, 2.715, 19.291], [7.958, 4.396, 23.105], [3.06, 6.94, 19.886], [2.709, 0.3, 23.538], [5.889, 3.215, 12.878], [6.076, 9.459, 18.602], [0.858, 4.901, 19.04], [2.711, 6.986, 22.014], [9.706, 3.104, 23.48], [9.731, 2.069, 19.928], [3.404, 6.466, 14.375], [4.499, 2.613, 19.394], [0.75, 8.983, 19.024], [9.712, 8.357, 23.49], [7.791, 8.425, 19.313], [8.547, 4.499, 18.535], [2.69, 9.521, 19.33], [7.96, 5.872, 21.722], [9.708, 1.735, 22.009], [3.279, 3.984, 18.567], [9.711, 6.988, 22.015], [2.711, 5.545, 23.535], [5.839, 2.178, 15.414], [6.08, 3.835, 18.589], [9.264, 9.713, 18.538], [3.857, 7.728, 17.472], [2.71, 3.105, 23.472], [0.955, 3.144, 21.523], [9.71, 0.3, 23.542], [2.709, 1.734, 22.003], [7.959, 3.145, 21.52], [2.403, 2.297, 16.002], [9.709, 5.545, 23.535], [0.961, 5.869, 21.721], [6.148, 7.253, 19.901], [0.96, 8.395, 21.533], [9.616, 0.772, 16.783], [0.959, 9.651, 23.116], [6.21, 6.987, 22.013], [6.208, 3.102, 23.474], [2.409, 0.171, 15.994], [4.517, 1.649, 17.712], [2.833, 0.914, 13.77], [4.461, 5.87, 21.716], [2.709, 8.357, 23.487], [1.188, 6.865, 15.259], [4.773, 7.043, 16.874], [0.948, 10.262, 17.424], [0.692, 0.274, 12.407], [0.78, 5.079, 14.045], [6.089, 0.426, 16.937], [2.296, 5.13, 16.434], [3.984, 3.476, 16.404], [3.856, 4.282, 14.309], [7.011, 5.032, 11.437], [10.153, 5.569, 16.384], [4.289, 8.542, 14.341], [4.087, 5.471, 13.991], [6.078, 9.778, 13.837], [8.08, 10.303, 15.582], [10.343, 7.711, 13.957], [5.047, 1.205, 13.638], [0.608, 3.627, 15.757], [7.02, 4.635, 15.714], [9.126, 2.538, 15.478], [5.527, 7.469, 15.987]]}, "notes_on_the_results": {"known_limit": "Where our DFT code holds a lanthanide's 4f shell in the core, it uses pslibrary's PAW files with an added f projector. That projector was set by agreement with VASP, so a repeat in VASP isn't wholly independent. "}, "run_times": ["melt and quench of 2 cells with the learned potential PET-MAD, 64 runs (165 atoms): 2,733 to 6,020 s each on 4 vCPUs (AMD EPYC).", "r²SCAN relaxation in our DFT code, 126 runs (165 atoms): 150 to 1,183 s each on 16 vCPUs (AMD EPYC, Intel Xeon).", "HSE06 single point in our DFT code, 4 runs (165 atoms): 540 to 1,807 s each on 16 vCPUs (AMD EPYC, Intel Xeon)."]}